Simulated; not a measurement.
{"material": "amorphous SiO₂/largely crystalline HfO₂ with an oxide layer of 75% Ga and 25% Sn", "family": "dipole layers between amorphous silica and largely crystalline hafnia", "design": {"dopant": "Ga", "codopant": "Sn", "share": 25}, "added_cations_1e14_per_cm2": {"Ga": 5.44, "Sn": 1.81}, "method": "Learned potentials made this structure. NEP89 quenched the two films, and PET-MAD relaxed them, and then, with every mass set to 25 u, melted the middle of the stack at 5000 K, held it at 3200 K for 4.5 ps, cooled it to 1400 K in 9 ps and then to 100 K, and relaxed it. r²SCAN at 500 eV (PAW, Γ point, dipole correction) then relaxed it for up to 12 steps, towards 0.12 eV/Å. Atoms tagged 0 stayed where the potentials put them, and those tagged 2 moved as one body. The undoped stacks' and crystalline oxides' values were calculated beforehand in the DFT code, with the same PAW files. A threshold shift is the vacuum step of a blank, which is the same stack with a layer of HfO₂, less this stack's.", "check_against_measurements": "This method missed its check: for six elements, differences between mean shifts were 0.32 V off, where 0.25 was allowed and predicting no change gives 0.44. That supports a large change's direction, and not its size. The other quantities are unchecked. No measured shift was compared for Ga. No measured shift was compared for Sn.", "limits": "There is no silicon channel, gate metal or fixed charge, and the layer was put at the interface by hand. The potentials have no explicit long-range electrostatics. PET-MAD's energies favour large dipoles more than r²SCAN's do, so it probably exaggerates differences between layers. The slab's free faces can set its gap. The melt's height is fixed by an assumed volume for each oxide, which the added thickness mostly repeats.", "note": "This is one small glass. Its step scatters from glass to glass by 0.6 to 1.2 V, depending on the layer, so only the mean of many is a prediction. A state's shares are as the DFT code divides it among the atoms, and another division would give other shares.", "zero_of_the_shifts": "The blank only adds HfO₂ to HfO₂, which should shift nothing, yet its vacuum step lies 0.26 ± 0.05 V from that of the stack with no layer, for an unknown cause. So the zero of these shifts is unsure by about that much, and those from the blank were mostly more negative than the measured ones.", "threshold_shift_of_all_cells_V": {"mean": 0.078, "standard_error": 0.067, "cells": 119, "mean_from_the_stack_with_no_layer": 0.344}, "r2SCAN": {"vacuum_step_hafnia_less_silica_eV": -0.219, "slab_gap_eV": 1.934, "highest_filled_state_shares": {"O": 0.96, "Si": 0.0, "Hf": 0.04, "Ga": 0.0, "Sn": 0.0}, "lowest_empty_state_shares": {"O": 0.56, "Si": 0.02, "Hf": 0.05, "Ga": 0.06, "Sn": 0.31}, "threshold_shift_V": -1.169, "largest_force_left_eV_per_angstrom": 0.547, "dopants": {"Ga": {"effective_coordination_number": 4.06, "oxygen_bond_angstrom": 1.873, "share_of_its_oxygens_on_Si": 0.23, "share_of_its_oxygens_on_Hf": 0.73}, "Sn": {"effective_coordination_number": 4.37, "oxygen_bond_angstrom": 2.005, "share_of_its_oxygens_on_Si": 0.22, "share_of_its_oxygens_on_Hf": 0.78}}, "Si_O_Si_bridges": 43, "oxygens_on_one_Si": 11, "O_O_bonds": 0}, "structure_from_the_learned_potentials": {"cell_angstrom": [10.5, 10.5, 29.0], "elements": "O O O Si O O Si Si O O O O O O Si O O Si Si O O O Si O O Si Si Si Si O O O Si Si O O O O O O O O O Si O Si O O O O O O Si Si Si O Si O Si O Si O O Si O Si Si O O O O O O O Hf O O O Hf O O O Hf O O O O Hf Hf Hf O Hf Hf Hf O Hf Hf O Hf O Hf Hf O O O Hf Hf O O O O O Hf O O O Hf O O O Hf Hf O Hf O Hf Hf O O O O O O O O O Hf O O O O O O O O O Ga O Ga O O Ga O O Ga Sn O O O Sn O O Ga O Ga", "tags": "001010111011001110000110000011110101011110001100110011000111111100001100212122211211121222112121112111212212211112122212222121111112221122221212111111111111111111111", "positions_angstrom": [[1.993, 1.491, 8.976], [4.124, 2.274, 7.579], [10.285, 8.242, 15.316], [9.264, 4.665, 6.054], [8.544, 8.933, 10.156], [5.684, 2.677, 5.547], [4.684, 9.838, 9.598], [1.583, 2.634, 12.207], [6.205, 9.825, 10.005], [8.797, 4.752, 7.609], [5.354, 5.423, 15.202], [0.194, 6.966, 12.859], [2.145, 7.383, 8.039], [10.11, 0.345, 8.731], [7.508, 1.194, 11.959], [9.328, 5.799, 14.914], [3.624, 3.528, 9.754], [0.971, 0.713, 7.968], [4.201, 2.12, 5.973], [4.209, 0.537, 5.611], [8.827, 8.846, 6.064], [3.25, 2.378, 12.038], [8.675, 10.364, 9.347], [0.707, 1.694, 6.685], [6.186, 9.282, 6.044], [2.077, 8.446, 6.806], [9.853, 7.606, 6.374], [4.667, 9.713, 6.432], [4.272, 1.068, 11.887], [4.294, 7.879, 12.761], [6.301, 4.686, 12.248], [6.909, 4.291, 9.808], [0.854, 7.152, 9.004], [7.608, 4.251, 11.377], [7.365, 2.613, 7.678], [3.533, 4.842, 13.028], [4.688, 10.034, 8.02], [9.903, 9.31, 12.286], [5.791, 1.671, 11.962], [0.803, 8.033, 10.349], [3.946, 0.001, 13.045], [10.065, 7.369, 8.0], [2.804, 2.816, 5.4], [7.881, 3.848, 8.596], [1.947, 8.932, 12.447], [7.168, 9.027, 11.034], [1.689, 9.894, 7.411], [1.978, 3.761, 7.677], [9.304, 3.453, 9.488], [4.335, 6.066, 10.711], [3.549, 8.567, 6.131], [7.71, 10.076, 8.067], [3.292, 9.017, 13.326], [10.224, 4.491, 10.375], [2.926, 2.761, 8.546], [8.186, 3.61, 5.381], [1.425, 3.113, 6.292], [4.063, 8.469, 10.164], [0.03, 6.791, 14.487], [10.069, 2.802, 15.6], [4.777, 7.486, 11.262], [8.998, 5.118, 11.322], [3.972, 0.544, 10.394], [0.562, 8.272, 11.945], [9.304, 6.249, 5.638], [7.235, 2.443, 6.056], [7.643, 9.903, 6.457], [7.726, 0.898, 5.765], [8.205, 0.974, 10.436], [0.562, 5.628, 9.561], [0.268, 4.088, 5.721], [0.856, 7.983, 5.823], [8.256, 4.829, 23.566], [10.421, 8.202, 19.985], [1.712, 3.076, 23.19], [6.936, 1.398, 19.321], [8.254, 1.329, 23.562], [0.24, 10.077, 21.805], [9.626, 8.326, 22.091], [4.655, 2.957, 17.982], [6.956, 7.969, 16.306], [0.238, 3.078, 21.803], [6.052, 9.789, 19.43], [6.962, 4.602, 19.844], [9.735, 5.095, 19.944], [2.963, 10.084, 21.607], [4.474, 8.414, 20.014], [1.712, 10.077, 23.192], [1.712, 6.575, 23.186], [6.963, 6.576, 23.194], [7.963, 2.812, 11.969], [0.183, 3.488, 19.034], [4.378, 8.329, 22.088], [3.512, 1.086, 18.267], [3.006, 8.329, 23.558], [1.45, 9.316, 16.134], [7.982, 6.131, 19.29], [9.227, 7.207, 17.899], [6.959, 3.076, 23.191], [0.618, 0.382, 14.789], [5.835, 3.031, 19.637], [0.582, 6.711, 18.654], [0.564, 1.328, 23.618], [1.649, 7.867, 17.535], [3.007, 4.826, 23.557], [9.626, 1.327, 22.091], [8.93, 4.492, 16.358], [5.815, 8.33, 23.619], [5.488, 3.076, 21.801], [8.225, 0.507, 16.446], [9.97, 1.336, 19.788], [10.435, 9.961, 17.498], [0.414, 10.057, 19.427], [2.965, 6.578, 21.603], [6.621, 7.568, 19.265], [5.491, 6.578, 21.804], [4.374, 1.326, 22.091], [0.565, 4.83, 23.616], [1.833, 5.206, 19.167], [8.214, 10.077, 21.607], [6.962, 10.077, 23.191], [9.624, 4.827, 22.091], [8.257, 8.327, 23.564], [4.438, 4.293, 11.416], [0.566, 8.324, 23.617], [3.273, 4.464, 18.009], [8.578, 8.862, 16.85], [7.987, 9.718, 18.615], [6.42, 7.618, 11.296], [2.243, 10.367, 19.086], [4.986, 10.269, 17.924], [8.213, 6.577, 21.608], [0.241, 6.576, 21.797], [5.814, 4.827, 23.615], [4.532, 1.349, 20.05], [2.644, 3.824, 16.028], [4.377, 4.827, 22.087], [5.812, 1.326, 23.617], [2.96, 3.072, 21.604], [3.005, 1.328, 23.566], [4.411, 4.856, 19.904], [8.21, 3.08, 21.607], [8.591, 1.064, 13.438], [5.493, 10.078, 21.798], [7.563, 3.278, 15.33], [9.043, 2.916, 17.991], [8.439, 1.146, 18.283], [0.048, 4.897, 17.502], [2.457, 4.829, 14.441], [2.917, 8.858, 14.872], [1.452, 6.197, 14.982], [6.031, 6.413, 16.522], [7.42, 5.38, 17.382], [1.531, 3.192, 13.762], [4.9, 6.705, 19.465], [5.708, 3.654, 14.426], [4.518, 6.174, 17.694], [0.847, 1.256, 12.035], [1.963, 2.717, 18.38], [1.43, 2.149, 15.541], [7.169, 10.053, 12.275], [2.501, 0.741, 16.454], [8.569, 1.731, 15.149], [0.911, 3.754, 11.246], [10.288, 0.31, 13.141]]}, "structure_after_r2SCAN": {"cell_angstrom": [10.5, 10.5, 29.0], "elements": "O O O Si O O Si Si O O O O O O Si O O Si Si O O O Si O O Si Si Si Si O O O Si Si O O O O O O O O O Si O Si O O O O O O Si Si Si O Si O Si O Si O O Si O Si Si O O O O O O O Hf O O O Hf O O O Hf O O O O Hf Hf Hf O Hf Hf Hf O Hf Hf O Hf O Hf Hf O O O Hf Hf O O O O O Hf O O O Hf O O O Hf Hf O Hf O Hf Hf O O O O O O O O O Hf O O O O O O O O O Ga O Ga O O Ga O O Ga Sn O O O Sn O O Ga O Ga", "tags": "001010111011001110000110000011110101011110001100110011000111111100001100212122211211121222112121112111212212211112122212222121111112221122221212111111111111111111111", "positions_angstrom": [[1.993, 1.491, 8.976], [4.124, 2.274, 7.579], [10.61, 8.289, 15.247], [9.264, 4.665, 6.054], [8.547, 8.946, 10.182], [5.684, 2.677, 5.547], [4.68, 9.705, 9.582], [1.608, 2.645, 12.169], [6.196, 9.742, 9.988], [8.797, 4.752, 7.609], [5.349, 6.092, 15.043], [0.35, 7.014, 12.769], [2.145, 7.383, 8.039], [10.11, 0.345, 8.731], [7.571, 1.207, 11.943], [9.593, 5.885, 14.841], [3.711, 3.554, 9.694], [0.971, 0.713, 7.968], [4.201, 2.12, 5.973], [4.209, 0.537, 5.611], [8.827, 8.846, 6.064], [3.252, 2.37, 11.88], [8.678, 10.354, 9.341], [0.707, 1.694, 6.685], [6.186, 9.282, 6.044], [2.077, 8.446, 6.806], [9.853, 7.606, 6.374], [4.667, 9.713, 6.432], [4.278, 1.045, 11.839], [4.303, 7.943, 12.796], [6.569, 4.833, 12.26], [6.912, 4.283, 9.857], [0.854, 7.152, 9.004], [7.801, 4.27, 11.338], [7.365, 2.613, 7.678], [4.299, 4.221, 13.381], [4.688, 10.034, 8.02], [9.95, 9.355, 12.272], [5.746, 1.823, 11.866], [0.843, 8.068, 10.321], [4.028, 0.074, 13.078], [10.065, 7.369, 8.0], [2.804, 2.816, 5.4], [7.881, 3.848, 8.596], [2.009, 9.072, 12.416], [7.166, 9.021, 11.053], [1.689, 9.894, 7.411], [1.978, 3.761, 7.677], [9.281, 3.484, 9.527], [4.358, 5.902, 11.11], [3.549, 8.567, 6.131], [7.71, 10.076, 8.067], [3.318, 9.106, 13.36], [10.313, 4.503, 10.332], [2.926, 2.761, 8.546], [8.186, 3.61, 5.381], [1.425, 3.113, 6.292], [4.134, 8.28, 10.126], [0.32, 6.858, 14.415], [10.049, 2.992, 15.406], [4.809, 7.425, 11.354], [9.148, 5.162, 11.317], [3.964, 0.395, 10.409], [0.642, 8.357, 11.917], [9.304, 6.249, 5.638], [7.235, 2.443, 6.056], [7.643, 9.903, 6.457], [7.726, 0.898, 5.765], [8.19, 0.996, 10.396], [0.625, 5.615, 9.503], [0.268, 4.088, 5.721], [0.856, 7.983, 5.823], [8.119, 4.999, 23.422], [10.446, 8.416, 19.881], [1.575, 3.246, 23.046], [6.958, 1.581, 19.226], [8.116, 1.5, 23.418], [0.103, 10.247, 21.661], [9.49, 8.496, 21.948], [4.648, 3.136, 17.915], [7.036, 8.227, 16.23], [0.101, 3.248, 21.659], [6.025, 9.972, 19.352], [6.896, 4.774, 19.605], [9.659, 5.246, 19.81], [2.826, 10.254, 21.463], [4.426, 8.598, 19.87], [1.575, 10.247, 23.048], [1.576, 6.746, 23.042], [6.826, 6.747, 23.05], [7.992, 2.83, 11.95], [0.229, 3.611, 19.012], [4.241, 8.499, 21.945], [3.618, 1.226, 18.045], [2.87, 8.499, 23.414], [1.577, 9.425, 16.258], [7.945, 6.302, 19.192], [9.252, 7.337, 17.86], [6.822, 3.246, 23.047], [0.574, 0.507, 14.863], [5.833, 3.169, 19.567], [0.585, 6.812, 18.7], [0.426, 1.498, 23.474], [1.71, 7.853, 17.538], [2.87, 4.996, 23.413], [9.489, 1.497, 21.947], [9.066, 4.671, 16.328], [5.678, 8.501, 23.475], [5.351, 3.246, 21.657], [8.275, 0.721, 16.402], [10.011, 1.486, 19.645], [10.478, 10.067, 17.508], [0.594, 10.223, 19.427], [2.828, 6.749, 21.459], [6.55, 7.711, 19.055], [5.354, 6.749, 21.66], [4.237, 1.496, 21.947], [0.428, 5.0, 23.472], [1.763, 5.212, 19.202], [8.077, 10.248, 21.464], [6.824, 10.247, 23.047], [9.487, 4.998, 21.947], [8.12, 8.497, 23.42], [4.712, 4.006, 11.301], [0.428, 8.494, 23.473], [3.24, 4.612, 17.985], [8.64, 9.056, 16.889], [7.97, 9.881, 18.564], [6.45, 7.596, 11.37], [2.351, 10.355, 18.654], [5.1, 10.444, 17.749], [8.076, 6.747, 21.464], [0.104, 6.747, 21.653], [5.677, 4.997, 23.472], [4.502, 1.442, 19.894], [2.705, 3.895, 16.0], [4.24, 4.997, 21.943], [5.675, 1.497, 23.473], [2.822, 3.243, 21.46], [2.868, 1.499, 23.423], [4.346, 5.028, 19.796], [8.073, 3.251, 21.463], [8.595, 1.092, 13.397], [5.356, 10.248, 21.654], [7.477, 3.46, 15.077], [9.094, 3.092, 17.862], [8.492, 1.32, 18.24], [0.142, 5.062, 17.416], [2.761, 4.778, 14.383], [2.97, 8.959, 14.9], [1.801, 6.233, 14.699], [6.065, 6.75, 16.606], [7.447, 5.557, 17.161], [1.682, 3.287, 13.678], [4.843, 6.871, 19.387], [6.105, 4.579, 14.224], [4.499, 6.317, 17.596], [0.816, 1.303, 12.075], [1.916, 2.806, 18.204], [1.415, 2.292, 15.532], [7.116, 10.116, 12.247], [2.632, 0.911, 16.24], [8.571, 1.879, 15.06], [0.999, 3.744, 11.149], [10.327, 0.304, 13.215]]}, "run_times": ["melt and quench of 2 cells with the learned potential PET-MAD, 64 runs (165 atoms): 4,170 to 7,216 s each on 4 vCPUs (AMD EPYC).", "r²SCAN relaxation, 128 runs (165 atoms): 129 to 1,462 s each on 16 vCPUs (AMD EPYC, Intel Xeon).", "HSE06 single point, 4 runs (165 atoms): 573 to 1,313 s each on 16 vCPUs (AMD EPYC, Intel Xeon)."]}